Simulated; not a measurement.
{"film": "amorphous InGaZnO₄ of low density (5.53 g/cm³)", "defect": "one added H", "series": "Added H atoms in amorphous InGaZnO₄ of low density (5.53 g/cm³), from site to site", "method": "Plane-wave PAW DFT in our DFT code, at the one k-point (¼, ¼, ¼) and at the film's own fixed lattice. r²SCAN found the structures, with the middle of a smooth cutoff at 330 eV in the searches and then at 540 eV. HSE06, DD-PBE0 and HISS are single points at those structures, at 510 eV. DD-PBE0 has 1/ε∞ = 0.292 of exact exchange, by the film's calculated ε∞, and HISS is a double range-separated hybrid. An even number of electrons was relaxed without spin, and then tested for a lower magnetic state in r²SCAN, but in the hybrids only at saddles with a narrow gap. \"HSE06, relaxed\" is no single point, but has each structure converged again in HSE06. At each charge DFT relaxed starting structures about the site, and for a full shell that stayed there a learned potential proposed more. The lowest form at the site was taken, which needn't be the lowest in the cell. Where hops were searched, it then settled, step by step, into any lower minimum that it reaches with its electrons kept, either over less than 0.2 eV or, if that minimum is no hop away, by a way no higher than its lowest hop. Values are for the settled form unless they say otherwise. H was searched throughout one sphere, of radius 3.5 Å about an O, so its forms lie at different places. At +1 it's a hydroxyl. At −1 it was searched as H⁻ on metal, and separately as a hydroxyl beside two electrons that metals trap within 4.2 Å of the H, and a level takes the lower of those in each method unless it says otherwise. That second search mostly began by drawing two metals together as the O between them made way. It had no learned potential, hops or settling, so how fast its form arises is unknown, and charge 0 wasn't started from it. A hop moves an O or H by over 1.5 Å to another site, or changes what an H is bonded to. It keeps any trapped electrons at every minimum and saddle on its way, and in r²SCAN has a barrier back of at least 0.15 eV. Its barrier is r²SCAN's highest saddle over the start, with no zero-point energy or correction for images. Where it has several, those within 0.1 eV of that one were tested too, and some lower ones, as where its prefactor is large. Its rate adds the waiting time over any of them that lengthens the wait by a quarter or more in some method. An untested one may still be the slowest. A rate is along that one way, and counts no time in any minimum but the start. A hop's end may fall further. A single hop may be undone, so these aren't the activation energies of diffusion. Climbing-image nudged elastic bands (NEBs) ran towards the likeliest neighbouring minima. A saddle was sought at each hump, and any that converged was relaxed down both sides, until saddles, or NEBs with no hump, joined the two ends, or a few rounds had run. The lowest hops found are given, with each sort of end in turn. Rates are from harmonic transition-state theory with quantum modes and no thermal expansion, times Skodje and Truhlar's tunnelling factor for a parabolic barrier. A prefactor is one saddle's rate divided by exp(−barrier/kT), so it includes the zero-point energy, which the barrier leaves out. Every method's rate has r²SCAN's prefactor, in which any other mode within 15 cm⁻¹ of zero counts as 15. The modes are the whole cell's, at the lower cutoff. Structures and charges are r²SCAN's. In, Ga and Zn count as bonded to O within 2.65, 2.35 and 2.5 Å, and to H within 2.45, 2.2 and 2.25. A bond to O is broken or made if it passes that by 0.15 Å on both sides. Coordinates are in Å from the O, the vacant site, the H or the middle of two H.", "film's_making": "The film is modelled by 8 cubic, periodic and stoichiometric cells of 168 atoms, with no surface and no hydrogen of their own. A learned potential cooled each from a melt, at 10 K/ps from 1,900 to 700 K, in a swollen box that it then released, which left it less dense, with wider voids. r²SCAN relaxed the cells to zero pressure, though a cube keeps a shear stress of about 1 GPa, and aged them: it put a vacancy (neutral, and +2) or a proton at each O, or a hydride beside each metal atom, relaxed, undid that and relaxed again, and kept any form that was over 0.04 eV lower with no O–O or metal–metal bond. A wider search can still find lower ones. A sputtered or ALD film isn't made so, and its structure may differ.", "known_errors": "At 34 sites r²SCAN's search was repeated with twice the effort and another seed. Of their 50 lowest barriers, 37 stayed within 0.05 eV. The rest moved by a median of 24%, and three several-fold, mostly as the defect began in another form. At the full cutoff and with opposite finite differences, 12 hops' r²SCAN prefactors moved by 0.08 of a decade (root mean square; 20%), but the harmonic approximation itself wasn't tested. Converged again in cells eight times as large, in r²SCAN at the lower cutoff, 61 barriers moved by 0.10 eV (root mean square; 12% of their mean), and most where the defect rearranges the film widely. Nine more had saddles whose filled level lay over r²SCAN's conduction edge or within 0.3 eV of it, and at least four of those ionised. Even with their electrons kept at the defect, the nine fell by 25% on average (17% in HSE06 at those structures), and two by over 75%. At the same structures, 31 r²SCAN barriers differed in VASP by 0.05 eV (root mean square; 6%). Against the RPA at the same structures, 36 barriers of defects with H were on average 12% lower in r²SCAN, and 7 to 8% in HSE06 and DD-PBE0, while HISS's scattered by 12%. For 24 of bare vacancies, the root mean square difference was 5% in HSE06 and DD-PBE0, 10% in r²SCAN and 14% in HISS. ", "lab_check": "We found no measurement of single hops in a film, or of H⁻'s, so only H⁺'s long-range diffusion was tested. For H⁺ in crystalline In₂O₃, HSE06's diffusivity at 450 °C was 6 times the measured one, within our bar of 30 times, but its activation energy was 44% (0.21 eV) too high, which misses our bar of 25%. In amorphous InGaZnO₄, HSE06's diffusivity (a geometric mean of eight cells) was off from four measured ones by a factor of 12 (from the logarithms' root mean square), within the bar of 30, being about 12 times too low at 100 °C and 19 times too high at 400. Its activation energy was 54% (0.44 eV) over the slope through those four, which misses the bar of 25%, and the other methods' were 46 to 68% over. The search was widened after the first comparison, in which HSE06 had a factor of 14 and 61%. The four are from one study, by way of a later paper's figure, of films rich in H whose ratio we took to be 1:1:1, and don't lie on one line: deuterium's slope up to 200 °C is 0.89 eV, and H's from 300 °C is 1.29. In crystalline ZnO, where we set no bar as measured slopes disagree, HSE06's diffusivity at 300 °C was about 85 times two measured ones, which traps may lower. Models of films' anneals and transistors' drift that were built on like calculations have missed their tests against measurements.", "cell": {"atoms": "In24 Ga24 Zn24 O96", "side_Å": 13.09, "film's_density_g/cm³": 5.53}, "site": "cell 5, site 166, an O that was chosen at random, apart from its cell's others", "charges": [{"charge": "+1", "start": {"hydrogen_is": "a hydroxyl", "hydrogen": [{"nearest_O_Å": 0.973, "next_O_Å": 2.2, "between_those_O_Å": 3.13, "nearest_O's_metals": "Zn at 1.96 Å (5 O), Ga at 2.10 Å (5 O), Zn at 2.40 Å (5 O)", "Bader_charge_e": 0.58}]}, "search": "16 relaxations at neighbouring places, 31 NEBs and 30 saddles", "hops": [{"hop": "the proton moves to another O", "saddles_on_the_way": 4, "at_the_highest": "a rearrangement on the way", "H_moves_Å": [2.66], "film's_change": {"furthest_move": "Zn by 2.03 Å", "move_over_0.5_Å": "3 Zn and 4 O", "bonds_broken": "4 Zn–O", "bonds_made": "1 Ga–O and 4 Zn–O"}, "saddle": {"its_unstable_mode_moves_most": "Zn", "hydrogen": [{"nearest_O_Å": 0.968, "next_O_Å": 2.0, "between_those_O_Å": 2.68, "nearest_O's_metals": "Zn at 1.96 Å (5 O), Zn at 2.00 Å (5 O), Ga at 2.29 Å (5 O)", "Bader_charge_e": 0.57}], "atoms_within_3.5_Å_of_the_moving_H_xyz": "H 0.00 0.00 0.00; O 0.28 0.54 -0.75; O -1.29 -1.53 -0.08; Zn -0.08 -1.47 1.53; Zn -1.60 0.37 -1.41; O 0.23 0.44 2.11; Zn 1.24 1.84 0.35; O 1.53 -1.87 0.29; Ga 2.12 -0.80 -1.06; Zn 0.02 -2.65 -1.14; O -2.33 1.85 -0.32; O 2.84 0.87 -0.56; O 1.09 -1.56 -2.44", "imaginary_wavenumber_cm⁻¹": 71}, "end": {"hydrogen_is": "a hydroxyl", "hydrogen": [{"nearest_O_Å": 0.994, "next_O_Å": 1.79, "between_those_O_Å": 2.76, "nearest_O's_metals": "Ga at 1.92 Å (5 O), Zn at 2.06 Å (4 O), Zn at 2.40 Å (4 O)", "Bader_charge_e": 0.63}]}, "end_over_the_start_eV": {"r²SCAN": 0.74, "HSE06": 0.82, "DD-PBE0": 0.85, "HISS": 0.95, "HSE06, relaxed": 0.82}, "barrier_eV": {"r²SCAN": 1.06, "HSE06": 1.1, "DD-PBE0": 1.11, "HISS": 1.16, "HSE06, relaxed": 1.1}, "barrier's_range_across_methods": {"eV": 0.1, "percent_of_their_mean": 9}, "zero-point_change_eV": -0.02, "rates": {"100 °C": {"prefactor_THz": 2.4, "log10_of_the_rate_per_second": {"r²SCAN": -1.9, "HSE06": -2.5, "DD-PBE0": -2.6, "HISS": -3.3, "HSE06, relaxed": -2.5}, "range_in_decades": 1.4, "H's_rate_over_D's": 1.1}, "250 °C": {"prefactor_THz": 2.3, "log10_of_the_rate_per_second": {"r²SCAN": 2.2, "HSE06": 1.8, "DD-PBE0": 1.7, "HISS": 1.2, "HSE06, relaxed": 1.7}, "range_in_decades": 1.0, "H's_rate_over_D's": 1.0}, "400 °C": {"prefactor_THz": 2.3, "log10_of_the_rate_per_second": {"r²SCAN": 4.4, "HSE06": 4.1, "DD-PBE0": 4.0, "HISS": 3.7, "HSE06, relaxed": 4.1}, "range_in_decades": 0.8, "H's_rate_over_D's": 1.0}}}, {"hop": "the proton moves to another O", "saddles_on_the_way": 3, "H_moves_Å": [2.16], "film's_change": {"furthest_move": "Zn by 1.42 Å", "move_over_0.5_Å": "4 Zn and 5 O", "bonds_broken": "6 Zn–O", "bonds_made": "1 Ga–O and 5 Zn–O"}, "saddle": {"its_unstable_mode_moves_most": "H", "hydrogen": [{"nearest_O_Å": 1.174, "next_O_Å": 1.35, "between_those_O_Å": 2.52, "nearest_O's_metals": "Zn at 1.97 Å (4 O), Zn at 2.02 Å (5 O), In at 2.13 Å (6 O)", "Bader_charge_e": 0.6}], "atoms_within_3.5_Å_of_the_moving_H_xyz": "H 0.00 0.00 0.00; O 0.03 0.80 -0.86; O -0.06 -1.04 0.87; Zn 0.21 -2.13 -1.08; Zn -1.69 0.28 -1.69; O -0.68 1.56 1.80; O 1.92 -1.06 -1.24; In 0.42 2.54 0.31; Ga 2.57 -0.28 0.32; O -1.64 -1.65 -1.24; Zn -1.91 -1.80 0.89; O 2.25 1.49 0.69; Zn 1.43 0.75 -2.31; Zn 0.69 -0.72 2.67; Ga -2.46 1.38 1.47; O -2.88 1.32 -0.42; O 2.39 -1.57 1.76; O -2.82 -0.35 1.93", "imaginary_wavenumber_cm⁻¹": 914}, "end": {"hydrogen_is": "a hydroxyl", "hydrogen": [{"nearest_O_Å": 0.973, "next_O_Å": 2.14, "between_those_O_Å": 2.69, "nearest_O's_metals": "Zn at 2.02 Å (5 O), Zn at 2.03 Å (4 O), In at 2.17 Å (6 O)", "Bader_charge_e": 0.58}]}, "end_over_the_start_eV": {"r²SCAN": 1.06, "HSE06": 1.1, "DD-PBE0": 1.13, "HISS": 1.18, "HSE06, relaxed": 1.11}, "barrier_eV": {"r²SCAN": 1.51, "HSE06": 1.61, "DD-PBE0": 1.66, "HISS": 1.76, "HSE06, relaxed": 1.61}, "barrier's_range_across_methods": {"eV": 0.25, "percent_of_their_mean": 15}, "zero-point_change_eV": -0.16, "rates": {"100 °C": {"prefactor_THz": 2200.0, "log10_of_the_rate_per_second": {"r²SCAN": -5.1, "HSE06": -6.4, "DD-PBE0": -7.1, "HISS": -8.5, "HSE06, relaxed": -6.4}, "range_in_decades": 3.4, "H's_rate_over_D's": 4.8}, "250 °C": {"prefactor_THz": 540.0, "log10_of_the_rate_per_second": {"r²SCAN": 0.2, "HSE06": -0.7, "DD-PBE0": -1.3, "HISS": -2.3, "HSE06, relaxed": -0.8}, "range_in_decades": 2.4, "H's_rate_over_D's": 3.0}, "400 °C": {"prefactor_THz": 270.0, "log10_of_the_rate_per_second": {"r²SCAN": 3.1, "HSE06": 2.4, "DD-PBE0": 2.0, "HISS": 1.2, "HSE06, relaxed": 2.4}, "range_in_decades": 1.9, "H's_rate_over_D's": 2.4}}}, {"hop": "the proton moves to another O", "saddles_on_the_way": 5, "H_moves_Å": [4.12], "film's_change": {"furthest_move": "Zn by 1.54 Å", "move_over_0.5_Å": "4 Zn and 3 O", "bonds_broken": "5 Zn–O", "bonds_made": "1 Ga–O and 5 Zn–O"}, "saddle": {"its_unstable_mode_moves_most": "H", "hydrogen": [{"nearest_O_Å": 1.168, "next_O_Å": 1.31, "between_those_O_Å": 2.46, "nearest_O's_metals": "Zn at 1.93 Å (4 O), In at 2.12 Å (4 O), In at 2.33 Å (6 O)", "Bader_charge_e": 0.6}], "atoms_within_3.5_Å_of_the_moving_H_xyz": "H 0.00 0.00 0.00; O -0.01 0.15 1.16; O 0.30 -0.20 -1.26; In 1.88 0.99 0.73; Ga -1.48 -0.27 -1.74; Zn -0.07 -1.61 1.95; O -2.14 1.28 -0.95; O 1.48 2.20 -0.87; Zn 1.85 -2.28 -0.27; O -1.81 -1.98 -1.22; O 2.87 -0.77 0.55; In 1.47 0.97 -2.68; In -0.84 1.84 2.54; In -0.63 3.10 -1.15; O -1.90 -2.32 1.79", "imaginary_wavenumber_cm⁻¹": 841}, "end": {"hydrogen_is": "a hydroxyl", "hydrogen": [{"nearest_O_Å": 0.987, "next_O_Å": 1.87, "between_those_O_Å": 2.81, "nearest_O's_metals": "Zn at 1.96 Å (4 O), In at 2.14 Å (5 O), In at 2.27 Å (6 O)", "Bader_charge_e": 0.6}]}, "end_over_the_start_eV": {"r²SCAN": 1.09, "HSE06": 1.18, "DD-PBE0": 1.2, "HISS": 1.29, "HSE06, relaxed": 1.18}, "barrier_eV": {"r²SCAN": 1.6, "HSE06": 1.71, "DD-PBE0": 1.77, "HISS": 1.95, "HSE06, relaxed": 1.72}, "barrier's_range_across_methods": {"eV": 0.35, "percent_of_their_mean": 20}, "zero-point_change_eV": -0.16, "rates": {"100 °C": {"prefactor_THz": 420.0, "log10_of_the_rate_per_second": {"r²SCAN": -7.0, "HSE06": -8.5, "DD-PBE0": -9.3, "HISS": -11.7, "HSE06, relaxed": -8.6}, "range_in_decades": 4.7, "H's_rate_over_D's": 4.5}, "250 °C": {"prefactor_THz": 100.0, "log10_of_the_rate_per_second": {"r²SCAN": -1.4, "HSE06": -2.5, "DD-PBE0": -3.1, "HISS": -4.8, "HSE06, relaxed": -2.5}, "range_in_decades": 3.4, "H's_rate_over_D's": 3.0}, "400 °C": {"prefactor_THz": 50.0, "log10_of_the_rate_per_second": {"r²SCAN": 1.7, "HSE06": 0.9, "DD-PBE0": 0.4, "HISS": -0.9, "HSE06, relaxed": 0.8}, "range_in_decades": 2.6, "H's_rate_over_D's": 2.4}}}]}, {"charge": "−1", "start": {"hydrogen_is": "H on metal", "hydrogen": [{"nearest_O_Å": 2.487, "its_metals": "Zn at 1.63 Å (3 O), Zn at 1.74 Å (3 O), In at 2.30 Å (4 O)", "Bader_charge_e": -0.45}]}, "search": "40 relaxations at neighbouring places, 20 NEBs and 28 saddles, after pooling with another search in this cell", "ionising": "It can give electrons to the conduction band, as it becomes a hydroxyl. In r²SCAN the lowest such way found has its top 1.37 eV over the start. That is only an upper bound, and has no rate, since the band lies well over its true edge at this k-point.", "hops": [{"hop": "from H on metal to a hydroxyl", "saddles_on_the_way": 1, "H_moves_Å": [2.14], "film's_change": {"furthest_move": "Zn by 0.36 Å"}, "saddle": {"its_unstable_mode_moves_most": "H", "hydrogen": [{"nearest_O_Å": 1.399, "next_O_Å": 2.58, "between_those_O_Å": 2.98, "nearest_O's_metals": "Ga at 1.97 Å (5 O), Zn at 2.00 Å (4 O), Zn at 2.01 Å (4 O)", "its_metals": "Zn at 1.83 Å (3 O), Zn at 1.83 Å (3 O)", "Bader_charge_e": 0.01}], "atoms_within_3.5_Å_of_the_moving_H_xyz": "H 0.00 0.00 0.00; O 0.92 1.05 0.14; Zn -1.34 -0.57 1.11; Zn 0.28 -1.67 -0.69; Ga 1.60 0.59 1.94; O -1.96 1.48 0.81; Zn -0.26 2.41 1.02; O -0.12 -0.16 2.73; Zn 1.49 1.72 -1.66; O 2.08 -1.67 -1.46; O -0.76 -1.70 -2.46; O 1.01 -2.85 0.69; O -1.61 1.84 -2.18; Ga -2.80 1.53 -0.87; O 1.00 0.55 -3.13; Zn -0.90 0.26 -3.28", "imaginary_wavenumber_cm⁻¹": 1202}, "end": {"hydrogen_is": "a hydroxyl", "hydrogen": [{"nearest_O_Å": 0.982, "next_O_Å": 2.68, "between_those_O_Å": 3.01, "nearest_O's_metals": "Zn at 2.07 Å (4 O), Ga at 2.07 Å (5 O), Zn at 2.12 Å (4 O)", "Bader_charge_e": 0.52}], "trapped_electrons": {"of_the_highest_filled_level": "Zn with 3 O has 18% (and gains 0.49 e), Zn with 3 O has 14% (and gains 0.38 e)", "closest_of_those_metals": "Zn–Zn at 2.64 Å, against 3.53 in the perfect film"}}, "end_over_the_start_eV": {"r²SCAN": 0.43, "HSE06": 0.43, "DD-PBE0": 0.49, "HISS": 0.65, "HSE06, relaxed": 0.42}, "barrier_eV": {"r²SCAN": 1.02, "HSE06": 1.11, "DD-PBE0": 1.18, "HISS": 1.34, "HSE06, relaxed": 1.11}, "barrier's_range_across_methods": {"eV": 0.32, "percent_of_their_mean": 28}, "zero-point_change_eV": -0.07, "rates": {"100 °C": {"prefactor_THz": 130.0, "log10_of_the_rate_per_second": {"r²SCAN": 0.3, "HSE06": -0.9, "DD-PBE0": -1.8, "HISS": -4.0, "HSE06, relaxed": -0.8}, "range_in_decades": 4.3, "H's_rate_over_D's": 3.5}, "250 °C": {"prefactor_THz": 49.0, "log10_of_the_rate_per_second": {"r²SCAN": 3.8, "HSE06": 3.0, "DD-PBE0": 2.3, "HISS": 0.8, "HSE06, relaxed": 3.0}, "range_in_decades": 3.1, "H's_rate_over_D's": 2.1}, "400 °C": {"prefactor_THz": 33.0, "log10_of_the_rate_per_second": {"r²SCAN": 5.9, "HSE06": 5.2, "DD-PBE0": 4.7, "HISS": 3.5, "HSE06, relaxed": 5.2}, "range_in_decades": 2.4, "H's_rate_over_D's": 1.8}}, "notes": ["At the end, in r²SCAN, the highest filled level lies over the conduction edge or within 0.3 eV of it, so in a larger cell the band may take its electrons."]}, {"hop": "H moves among the metals", "saddles_on_the_way": 3, "H_moves_Å": [2.98], "film's_change": {"furthest_move": "O by 1.71 Å", "move_over_0.5_Å": "4 O, 6 Zn, 1 In and 1 Ga", "bonds_broken": "5 Zn–O", "bonds_made": "3 In–O, 1 Ga–O and 4 Zn–O"}, "saddle": {"its_unstable_mode_moves_most": "H", "hydrogen": [{"nearest_O_Å": 2.276, "its_metals": "Ga at 1.62 Å (4 O)", "Bader_charge_e": -0.39}], "atoms_within_3.5_Å_of_the_moving_H_xyz": "H 0.00 0.00 0.00; Ga -1.38 0.74 -0.42; O 0.41 -2.23 0.21; O -0.30 1.09 -2.12; Zn 0.03 -0.95 -2.32; O -2.48 -0.55 0.46; O -0.94 2.39 0.49; Zn 0.64 2.12 1.66; In -1.63 -2.53 0.27; Zn 0.30 3.07 -0.90; O -1.45 -2.20 -1.91; In 1.42 -2.31 2.02; O 3.02 -1.41 0.76; O 2.03 1.18 2.56", "imaginary_wavenumber_cm⁻¹": 164}, "end": {"hydrogen_is": "H on metal", "hydrogen": [{"nearest_O_Å": 2.399, "its_metals": "Zn at 1.64 Å (3 O), Ga at 1.70 Å (4 O)", "Bader_charge_e": -0.43}]}, "end_over_the_start_eV": {"r²SCAN": 1.15, "HSE06": 1.34, "DD-PBE0": 1.38, "HISS": 1.51, "HSE06, relaxed": 1.35}, "barrier_eV": {"r²SCAN": 1.9, "HSE06": 2.06, "DD-PBE0": 2.14, "HISS": 2.38, "HSE06, relaxed": 2.03}, "barrier's_range_across_methods": {"eV": 0.48, "percent_of_their_mean": 23}, "zero-point_change_eV": -0.1, "other_saddles_that_slow_it": [{"over_r²SCAN's_highest_eV": {"r²SCAN": -0.28, "HSE06": -0.34, "DD-PBE0": -0.4, "HISS": -0.53}, "imaginary_wavenumber_cm⁻¹": 69, "zero-point_change_eV": -0.02, "prefactor_THz": {"100 °C": 5.2, "250 °C": 4.5, "400 °C": 4.2}}], "rates": {"100 °C": {"prefactor_THz": 470.0, "log10_of_the_rate_per_second": {"r²SCAN": -11.0, "HSE06": -13.1, "DD-PBE0": -14.2, "HISS": -17.5, "HSE06, relaxed": -12.8}, "range_in_decades": 6.5, "H's_rate_over_D's": 1.2}, "250 °C": {"prefactor_THz": 310.0, "log10_of_the_rate_per_second": {"r²SCAN": -3.9, "HSE06": -5.4, "DD-PBE0": -6.1, "HISS": -8.5, "HSE06, relaxed": -5.1}, "range_in_decades": 4.6, "H's_rate_over_D's": 1.1}, "400 °C": {"prefactor_THz": 260.0, "log10_of_the_rate_per_second": {"r²SCAN": 0.0, "HSE06": -1.1, "DD-PBE0": -1.6, "HISS": -3.4, "HSE06, relaxed": -0.9}, "range_in_decades": 3.4, "H's_rate_over_D's": 1.1}}, "notes": ["Its rates, and H's over D's (in r²SCAN), count the other saddle given too, while the barrier and the prefactor beside them are those of r²SCAN's highest alone. A height over it is from single points at both saddles, as the search left them, with spin tested only at a narrow gap. Relaxed HSE06 takes HSE06's."]}, {"hop": "H moves among the metals", "saddles_on_the_way": 2, "H_moves_Å": [4.7], "film's_change": {"furthest_move": "O by 1.36 Å", "move_over_0.5_Å": "3 O and 5 Zn", "bonds_broken": "6 Zn–O", "bonds_made": "5 Zn–O"}, "saddle": {"its_unstable_mode_moves_most": "H", "hydrogen": [{"nearest_O_Å": 2.124, "its_metals": "Zn at 1.69 Å (3 O), Zn at 1.71 Å (3 O), In at 1.88 Å (5 O)", "Bader_charge_e": -0.45}], "atoms_within_3.5_Å_of_the_moving_H_xyz": "H 0.00 0.00 0.00; Zn 0.65 0.73 -1.38; Zn -0.80 -1.43 -0.47; In 0.40 0.06 1.84; O -1.27 0.03 -1.71; O -1.54 1.16 1.28; O 1.03 -1.88 0.89; O 2.17 0.57 0.76; O 1.77 -0.88 -1.87; Ga 2.56 -1.04 -0.09; In -2.54 1.39 -0.54; O 0.70 2.56 -1.71; O -1.07 -1.19 2.85; O -1.83 -2.77 0.36; Zn -0.54 -2.87 1.81", "imaginary_wavenumber_cm⁻¹": 110}, "end": {"hydrogen_is": "H on metal", "hydrogen": [{"nearest_O_Å": 2.44, "its_metals": "Zn at 1.61 Å (3 O), In at 2.01 Å (5 O)", "Bader_charge_e": -0.44}]}, "end_over_the_start_eV": {"r²SCAN": 1.51, "HSE06": 1.59, "DD-PBE0": 1.6, "HISS": 1.66, "HSE06, relaxed": 1.6}, "barrier_eV": {"r²SCAN": 2.37, "HSE06": 2.43, "DD-PBE0": 2.45, "HISS": 2.56, "HSE06, relaxed": 2.43}, "barrier's_range_across_methods": {"eV": 0.19, "percent_of_their_mean": 8}, "zero-point_change_eV": 0.02, "rates": {"100 °C": {"prefactor_THz": 7.9, "log10_of_the_rate_per_second": {"r²SCAN": -19.1, "HSE06": -19.9, "DD-PBE0": -20.2, "HISS": -21.7, "HSE06, relaxed": -19.9}, "range_in_decades": 2.6, "H's_rate_over_D's": 0.7}, "250 °C": {"prefactor_THz": 11.0, "log10_of_the_rate_per_second": {"r²SCAN": -9.8, "HSE06": -10.3, "DD-PBE0": -10.6, "HISS": -11.7, "HSE06, relaxed": -10.4}, "range_in_decades": 1.9, "H's_rate_over_D's": 0.8}, "400 °C": {"prefactor_THz": 12.0, "log10_of_the_rate_per_second": {"r²SCAN": -4.7, "HSE06": -5.1, "DD-PBE0": -5.3, "HISS": -6.1, "HSE06, relaxed": -5.1}, "range_in_decades": 1.5, "H's_rate_over_D's": 0.9}}}]}], "note_on_the_runs": "A run of rough relaxations has up to four, with the time of all and the steps of the longest.", "run_times": ["rough r²SCAN relaxations of a search, in our DFT code, 5 runs (169 atoms): 254 to 749 s each on 4 vCPUs (AMD EPYC).", "rough r²SCAN bands, with their saddles and descents, in our DFT code, 51 runs (169 atoms): 128 to 5,561 s each on 8 vCPUs (AMD EPYC, Intel Xeon).", "r²SCAN saddle search and single point, in our DFT code, 7 runs (169 atoms): 253 to 740 s each on 8 vCPUs (AMD EPYC, Intel Xeon).", "single points in HSE06, DD-PBE0, HISS, with the search for lower states, in our DFT code, 8 runs (169 atoms): 43 to 55 s each on one H100.", "HSE06 saddle search and single point, in our DFT code, 4 runs (169 atoms): 30 to 51 s each on one H100.", "r²SCAN relaxation and single point, in our DFT code, 6 runs (169 atoms): 206 to 398 s each on 8 vCPUs (AMD EPYC, AMD EPYC 9755, Intel Xeon).", "HSE06 relaxation and single point, in our DFT code, 4 runs (169 atoms): 23 to 32 s each on one H100.", "the whole cell's rough r²SCAN force constants, by finite differences, in our DFT code, 6 runs (169 atoms): 174 to 232 s each on one H100.", "rough r²SCAN relaxations of a search, in our DFT code, 10 runs (169 atoms): 375 to 1,042 s each on 8 vCPUs (AMD EPYC, Intel Xeon).", "a rough r²SCAN saddle and its descents, in our DFT code, 2 runs (169 atoms): 614 to 1,663 s each on 4 vCPUs (AMD EPYC, Intel Xeon).", "single points in HSE06, DD-PBE0, HISS, with the search for lower states, in our DFT code, 4 runs (169 atoms): 41 to 81 s each on one H200.", "HSE06 saddle search and single point, in our DFT code, 2 runs (169 atoms): 31 to 32 s each on one H200.", "HSE06 relaxation and single point, in our DFT code, 2 runs (169 atoms): 22 to 24 s each on one H200.", "the whole cell's rough r²SCAN force constants, by finite differences, in our DFT code, 3 runs (169 atoms): 171 to 244 s each on one H200.", "single points in r²SCAN, HSE06, DD-PBE0, HISS, with the search for lower states, in our DFT code, 2 runs (169 atoms): 43 to 51 s each on one H100."]}